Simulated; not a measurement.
{"formula": "HfZrTiNi3PdAs4", "space_group": "Pm", "property": "orbital make-up of the electronic states", "method": {"name": "r²SCAN, with Löwdin's projections of the states", "program": "our DFT code", "known_error": "In our tests on 61 crystals, our DFT code and VASP agreed within 0.05 eV on a centre and 1 point on a share nine times in ten, but another choice of orbitals often changes a share by 10 to 60% of itself, and typically moves a centre by 0.1 eV, or by 0.3 for an early metal's d and 0.7 for a metal's p."}, "notes": ["Our DFT code projects the states on free atoms' orbitals, made orthogonal by Löwdin's method, and our own script averages over energy, so counts and shares are approximate.", "A shell's centre is the mean energy of the middle 80% of its filled states, over all its element's atoms, and its marks are the means around their 10% and 90% points. Its count includes its share of the bonds, so a formally empty shell has one too.", "Energies are from the Fermi level, and states are counted down to −12 eV, or −17 for Hf 5d, Zr 4d, Ti 3d, As 4s and As 4p. A shell may have gaps between its marks, so its centre is a mean and needn't be a level. Weight in a distant band can pull a mark far out, and the centre too.", "Densities of states are of both spins, and are converged to about 5%, except beside narrow peaks and in dips. Those at the Fermi level are averaged over about 0.1 eV, so beside a steep edge they take in its tail.", "The rest of the states lies in shells that aren't named, such as most elements' outer s, or in no orbital, as between the atoms. Most metals' empty p shells aren't projected on, so their neighbours' counts and shares take in part of that weight.", "These states are calculated without spin–orbit coupling, which would split Hf 5d."], "structure": {"cell": {"a": 6.426, "b": 3.807, "c": 7.204, "beta": 91.31}, "sites": [["Hf", "1a", 0, 0, 0], ["Zr", "1b", 0.4521, 0.5, 0.5198], ["Ti", "1b", 0.941, 0.5, 0.3751], ["Ni", "1a", 0.1117, 0, 0.6338], ["Ni", "1b", 0.3192, 0.5, 0.1404], ["Ni", "1b", 0.8624, 0.5, 0.7436], ["Pd", "1a", 0.6181, 0, 0.2455], ["As", "1a", 0.2195, 0, 0.3216], ["As", "1a", 0.7436, 0, 0.5867], ["As", "1b", 0.2367, 0.5, 0.8215], ["As", "1b", 0.7091, 0.5, 0.0456]], "relaxed_in": "r²SCAN", "starting_structure": "a calculated one from the Open Quantum Materials Database"}, "values": {"filled_shells": {"Hf 5d": {"electrons_per_atom": 3.2, "centre_eV": -3.41, "lower_mark_eV": null, "upper_mark_eV": -0.9}, "Zr 4d": {"electrons_per_atom": 3.2, "centre_eV": -3.05, "lower_mark_eV": -8.0, "upper_mark_eV": -0.7}, "Ti 3d": {"electrons_per_atom": 2.9, "centre_eV": -2.27, "lower_mark_eV": -6.0, "upper_mark_eV": -0.6}, "Ni 3d": {"electrons_per_atom": 8.9, "centre_eV": -2.31, "lower_mark_eV": -4.2, "upper_mark_eV": -1.0}, "Pd 4d": {"electrons_per_atom": 9.1, "centre_eV": -4.02, "lower_mark_eV": -5.8, "upper_mark_eV": -1.9}, "As 4s": {"electrons_per_atom": 1.6, "centre_eV": -12.31, "lower_mark_eV": -13.2, "upper_mark_eV": -8.2}, "As 4p": {"electrons_per_atom": 3.8, "centre_eV": -4.46, "lower_mark_eV": -6.6, "upper_mark_eV": -1.5}}, "states_at_the_fermi_level_per_eV_per_atom": 0.19, "mean_states_per_eV_per_atom_in_ranges_from_the_fermi_level": {"−1.5 to 0 eV": 0.62, "−0.3 to 0 eV": 0.17, "0 to 0.3 eV": 0.51, "0 to 1.5 eV": 0.62}, "shares_at_the_fermi_level_percent": {"Ni 3d": 28, "Ti 3d": 25, "As 4p": 14, "Zr 4d": 13, "Hf 5d": 10, "Pd 4d": 4, "As 4s": 1, "the rest": 4}, "states_at_the_fermi_level_per_eV_per_atom_of_its_element": {"Hf 5d": 0.21, "Zr 4d": 0.28, "Ti 3d": 0.52, "Ni 3d": 0.19, "Pd 4d": 0.079, "As 4s": 0.006, "As 4p": 0.073}}, "ground_state": {"method": "r²SCAN", "program": "our DFT code", "energy_above_hull_meV_per_atom": 33, "magnetic_order": "none"}, "notes_on_the_results": {"notes": ["Part of Hf 5d lies far down, among the s bands, which pull its lower mark down to −9.0 eV, so that isn't given as a value.", "Within 1.5 eV of the Fermi level the density of states, per eV and atom and averaged over about 0.1 eV, is highest (1.04) at −0.70 eV. Within 1.5 eV of the Fermi level it is lowest (0.16) at −0.10 eV."]}, "run_times": {"this_property": ["Our DFT code, r²SCAN single point with density of states (11 atoms, 270 k-points, 1,530-point k-mesh for the density of states): 2.2 min on 16 vCPUs (Intel Xeon)."]}}